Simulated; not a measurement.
{"formula": "Ba3Ag2Te4", "space_group": "C2/m", "property": "band gap", "method": {"name": "HSE06, without phonons or spin–orbit coupling, but for the values that name the coupling", "program": "dft", "known_error": "In our tests on 80 compounds of Cu or Ag, HSE06 missed the measured gap by 0.35 eV on average, and was usually too narrow."}, "notes": ["The change that spin–orbit coupling makes to the gap is from HSE06 made self-consistent with it.", "Coordinates of k are in the reciprocal axes of the conventional cell."], "structure": {"cell": {"a": 15.866, "b": 4.638, "c": 10.136, "beta": 123.75}, "sites": [["Ag", "4i", 0.3076, 0, 0.6138], ["Ba", "2a", 0, 0, 0], ["Ba", "4i", 0.3663, 0, 0.2836], ["Te", "4i", 0.0848, 0, 0.4021], ["Te", "4i", 0.3202, 0, 0.9065]], "relaxed_in": "r²SCAN+rVV10", "starting_structure": "a calculated one from the Alexandria database"}, "values": {"band_gap_eV": 2.03, "gap_type": "indirect", "valence_top_at": "Γ", "conduction_bottom_at": "zone-boundary point k = (1, 0, 0)", "least_direct_gap_eV": 2.28, "least_direct_gap_at": "zone-boundary point k = (1, 0, 0)", "band_gap_with_spin_orbit_eV": 1.79, "least_direct_gap_with_spin_orbit_eV": 2.06}, "ground_state": {"method": "r²SCAN+rVV10", "program": "dft", "energy_above_hull_meV_per_atom": 32, "band_gap_eV": 1.65, "band_gap_with_spin_orbit_eV": 1.43, "magnetic_order": "none"}, "run_times": {"this_property": ["HSE06 single point with band energies (9 atoms, 36 k-points, bands at 4 k-points): 34 s on 16 vCPUs (AMD EPYC).", "HSE06 single point (9 atoms, 16 k-points): 10 s on 16 vCPUs (AMD EPYC).", "HSE06+SOC single point (9 atoms, 16 k-points): 56 s on 16 vCPUs (AMD EPYC).", "Together these used 27 vCPU-minutes."]}}